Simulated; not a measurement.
{"film": "amorphous In–Ga–Zn oxide (In:Ga:Zn = 3:1:1)", "defect": "one added H", "method": "Plane-wave PAW DFT in VASP 6.6.1, with the potentials In_d, Ga_d_GW, Zn, O and H, at 450 eV, in a periodic amorphous cell of about 72 metal atoms, made self-consistent at the one k-point (¼, ¼, ¼). Each run begins with a rough one in PBEsol, which in a charged cell gives a BRMIX warning, as it starts from neutral atoms. Every run is a single point at a structure that r²SCAN relaxed in our DFT code, in a cell that a learned potential had quenched. A defect's structure is a minimum from a search about one site. It needn't be the lowest there, nor its charge the stable one. The cell has one defect for about 100 O, and a uniform background cancels any charge. Its O are matched to the perfect film's by the least movement, which also names any vacant site, and a distance from the defect is from the nearest of that site and its H. r²SCAN and LAK are meta-GGAs, and HSE06 is a screened hybrid. A quadrupole coupling, as NMR sees it, is C_Q = eQV_zz/h, where V_zz is the largest principal value in size of the electric field gradient at the nucleus, with the atoms at rest and no spin. η is that tensor's asymmetry, from 0 to 1, and near 1 the sign of C_Q means little. Q is 2.85783 for ²H, −25.58 for ¹⁷O, 772 for ¹¹⁵In, 107 for ⁷¹Ga and 122 for ⁶⁷Zn, in mb (Pyykkö, Mol. Phys. 116, 1328, 2018), the last good to 8%. The cores are frozen, so their polarisation is left out. The atoms described are any H, any hydroxyl's O, the nearest metal to any H on metal and, where electrons are trapped, the nearby metal or pair of metals whose spheres gain most s electrons in r²SCAN. Beside an H, those must also match the metals that hold the electrons in our DFT code. If that leaves no O or no metal, the most changed one is added, which is that within 4 Å whose 1s level the defect moves most, up or down. In, Ga and Zn count as bonded to O within 2.65, 2.35 and 2.5 Å, and to H within 2.45, 2.2 and 2.25, and H to O within 1.3.", "film's_making": "The film is modelled by 8 cubic, periodic and stoichiometric cells of 168 atoms, with no surface and no hydrogen of their own. A learned potential cooled each from a melt, at 10 K/ps from 1,900 to 700 K, at no pressure. r²SCAN relaxed the cells to zero pressure, though a cube keeps a shear stress of about 1 GPa, and aged them: it put a vacancy (neutral, and +2) or a proton at each O, or a hydride beside each metal atom, relaxed, undid that and relaxed again, and kept any form that was over 0.04 eV lower with no O–O or metal–metal bond. A wider search can still find lower ones. A sputtered or ALD film isn't made so, and its structure may differ.", "known_errors": "Against PySCF's r²SCAN with all electrons in 11 small molecules, the gradients at In, Ga and Zn were on average 10 to 12% too small with the usual potentials, and 2 to 4% with semicore ones, which free the next s and p shells. With either they were about 4% too small at O, and 3% too large at H. In four cells of amorphous InGaZnO₄, semicore potentials raised In's by 10%, Ga's by 9% and Zn's by 4%. No value here is corrected for that. In five defects' cells with the usual potentials, a cutoff of 600 eV or four k-points moved an element's in r²SCAN by under 1% on average. No larger cell was tried, and no second code has repeated a film.", "lab_check": "Against seven measured couplings of Zn, Ga and O in crystalline oxides and hydroxides, r²SCAN's median miss was 20%, which misses our bar of 15%, LAK's 20% and HSE06's 18%. r²SCAN's were 20 to 26% too small at three Ga, 43% at the one Zn, and up to 17% too large at three O. With semicore potentials, which we tried afterwards, its median miss was 18%. We found none at In or H, or in a film.", "series": "Quadrupole couplings: added H atoms in amorphous In–Ga–Zn oxide (In:Ga:Zn = 3:1:1)", "cell": {"name": "cell 6, site 84", "atoms_with_no_defect": "In42 Ga14 Zn14 O98", "side_Å": 13.04, "film's_density_g/cm³": 6.27}, "charge": "+1", "hydrogen_is": "a hydroxyl", "atoms_within_4_Å_of_the_defect_or_described_below,_by_their_numbers_in_this_cell,_xyz_in_Å": "H 168: 0.00 0.00 0.00; O 106: 0.06 0.39 0.91; O 116: -0.39 -0.82 -1.58; In 36: -2.08 0.73 0.93; Zn 59: 1.57 -0.47 -1.96; In 24: 1.90 -1.02 1.38; O 157: 2.55 0.15 -0.38; O 101: 0.75 -2.45 0.49; O 84: -1.89 1.69 -0.92; In 33: 2.09 1.92 0.80; Ga 55: -0.08 -2.68 -1.25; In 15: -1.97 0.11 -2.68; O 132: 0.88 3.28 -0.19; In 16: -0.21 2.92 -1.81; O 142: -1.74 -3.25 -0.11; O 76: -1.80 1.04 3.07; O 74: 2.86 0.66 2.27; O 153: 1.74 -2.40 -2.32; O 166: -0.42 1.61 -3.42; O 75: 1.26 -1.12 3.41; O 102: -3.74 -0.54 0.77; In 3: -0.70 -0.62 3.89", "nuclei": [{"nucleus": "²H of atom 168", "is": "a hydroxyl's H", "neighbours_(and_how_many_O_each_metal_has)": "nearest O at 0.993 and 1.82 Å; its O has In at 2.17 Å (5 O), In at 2.37 Å (6 O), In at 2.55 Å (6 O)", "C_Q_MHz": {"r²SCAN": 0.213, "LAK": 0.211, "HSE06": 0.214}, "η": {"r²SCAN": 0.12, "LAK": 0.13, "HSE06": 0.12}}, {"nucleus": "¹⁷O of atom 106", "is": "a hydroxyl's O", "neighbours_(and_how_many_O_each_metal_has)": "In at 2.17 Å (5 O), In at 2.37 Å (6 O), In at 2.55 Å (6 O); H at 0.993 Å", "from_the_defect_Å": 0.99, "in_the_perfect_film": "In at 2.14 Å (5 O), In at 2.32 Å (6 O), In at 2.34 Å (6 O), In at 2.41 Å (6 O)", "moved_from_there_Å": 0.71, "in_the_perfect_film_in_r²SCAN": {"C_Q_MHz": 3.43, "η": 0.87}, "C_Q_MHz": {"r²SCAN": 5.4, "LAK": 5.32, "HSE06": 5.55}, "η": {"r²SCAN": 0.71, "LAK": 0.87, "HSE06": 0.65}}, {"nucleus": "¹¹⁵In of atom 33", "is": "the most changed metal within 4 Å", "neighbours": "O at 2.07, 2.09, 2.10, 2.18, 2.20 and 2.55 Å; nearest metal In at 3.01 Å", "from_the_defect_Å": 2.95, "in_the_perfect_film": "O at 2.10, 2.12, 2.12, 2.15, 2.17 and 2.34 Å; nearest metal In at 2.91 Å", "moved_from_there_Å": 0.08, "in_the_perfect_film_in_r²SCAN": {"C_Q_MHz": 175, "η": 0.82}, "C_Q_MHz": {"r²SCAN": -240, "LAK": -239, "HSE06": -251}, "η": {"r²SCAN": 0.82, "LAK": 0.81, "HSE06": 0.81}}], "other_atoms_within_4_Å": {"columns": "the atom (and its neighbours), its distance from the defect in Å, C_Q in MHz in the perfect film in r²SCAN, the same here in r²SCAN, LAK and HSE06, and η here in r²SCAN", "rows": ["O 116 (InGaZn) 1.82 4.81 4.08 3.81 4.27 0.45", "In 36 (5 O) 2.39 303 224 219 235 0.28", "Zn 59 (4 O) 2.56 -15.4 -15.4 -15.7 -16.0 0.69", "In 24 (6 O) 2.56 278 270 270 284 0.61", "O 157 (In3Zn) 2.59 2.33 2.34 2.23 2.37 0.41", "O 101 (InGa2) 2.61 5.00 4.97 4.67 5.14 0.40", "O 84 (In4) 2.70 1.96 -1.97 -1.78 -2.12 0.87", "Ga 55 (5 O) 2.96 15.6 -13.3 -13.5 -13.7 0.84", "In 15 (6 O) 3.33 -162 -121 -120 -129 0.99", "O 132 (In3, was In3Ga) 3.40 2.84 4.08 3.79 4.29 0.24", "In 16 (5 O) 3.44 -278 -305 -303 -322 0.49", "O 142 (InGa2) 3.69 4.73 4.81 -4.40 5.06 0.95", "O 76 (In3Ga) 3.71 -1.53 1.00 1.00 0.98 0.49", "O 74 (In3Zn) 3.72 -1.73 -1.80 -1.68 -1.96 0.83", "O 153 (In2GaZn) 3.76 -2.19 -2.10 -1.99 -2.21 0.41", "O 166 (In3Ga) 3.80 -2.47 -2.64 -2.50 -2.74 0.31", "O 75 (In2Zn2) 3.81 3.17 3.15 3.02 3.29 0.53", "O 102 (In2Ga) 3.86 4.58 4.31 4.03 4.51 0.85", "In 3 (5 O) 4.00 163 116 114 122 0.86"]}, "run_times": ["r²SCAN ground state, with core levels and field gradients, in VASP, 2 runs (168 to 169 atoms): 887 to 889 s each on 16 vCPUs (AMD EPYC, Intel Xeon).", "LAK ground state, with core levels and field gradients, in VASP (169 atoms): 919 s on 16 vCPUs (AMD EPYC).", "HSE06 ground state, with core levels and field gradients, in VASP (169 atoms): 2,423 s on 16 vCPUs (Intel Xeon)."]}